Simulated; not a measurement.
{"formula": "SrCuAs", "space_group": "P6_3/mmc", "property": "point defect", "of": {"defect": "Gd on Sr's site"}, "method": {"name": "HSE06 supercell at one k-point, with the atoms held where r²SCAN left them after a search in PBEsol, and corrected for its size, with the 4f electrons of Gd held in the core, as many as Gd³⁺ has", "program": "VASP 6.6.1, with our DFT code for the band gap and the permittivities, our DFT code for the step to the valence-band top, and pydefect 0.10.1 for the correction", "known_error": "This sort of defect wasn't checked systematically, but donors' levels deeper than 0.1 eV were 0.3 eV from measured ones on average, and anion vacancies' 0.5 eV; any level at which the 4f shell of Gd gains or loses an electron is missing, and so is any charge that needs one. Any check of this hybrid's levels against measurement, here or in the notes, used r²SCAN's step from the supercell's highest filled level to the valence-band top. None was repeated with the hybrid's own step, which is used here. That step is calculated in our DFT code, and is taken to be the same in VASP."}, "notes": ["Charges from +1 to −1 were calculated, in a supercell of 48 atoms whose images lie 11.2 Å apart. There, at one mean-value k-point, away from Γ, VASP relaxed eleven defect structures with PBEsol, and then, with r²SCAN, the best at each charge that the defect held. A relaxation stops, often at its first step in the second functional, once it is predicted to gain under 4 meV more in the first or 8 meV in the second, and that gain is counted. One that runs out of steps may have up to 50 meV left. The size correction (after Kumagai and Oba) uses a static permittivity of 16.5 to 19.2 by axis.", "Only the nearest neighbours are listed, so longer bonds may be left out."], "caution": "Some of these results are doubtful; see the notes after them.", "structure": {"cell": {"a": 4.248, "c": 8.566}, "sites": [["Sr", "2a", 0, 0, 0], ["Cu", "2c", "1/3", "2/3", 0.25], ["As", "2d", "1/3", "2/3", 0.75]], "relaxed_in": "r²SCAN", "starting_structure": "a calculated one from the Materials Project"}, "values": {"host_band_gap_eV": 0.54, "stable_charges": [1, 0], "further_charges_may_be_stable": true, "transition_levels": [{"charges": "+1/0", "above_valence_band_eV": null, "below_conduction_band_eV": null}]}, "ground_state": {"method": "r²SCAN", "program": "our DFT code", "energy_above_hull_meV_per_atom": 0, "magnetic_order": "none"}, "notes_on_the_results": {"notes": ["VASP then ran HSE06 on three of the defect's structures and on the perfect cell, with the atoms held. Those are the states that were stable in r²SCAN or might become so, and the hybrid hasn't tested any other charge. The valence-band top is the perfect cell's highest level, moved by HSE06's own step from its k-point to the true top, and the gap of 0.5 eV is HSE06's by our DFT code. The step from the perfect cell's highest filled level to the valence-band top is 0.55 eV, by two HSE06 runs in our DFT code on r²SCAN's structures: the perfect supercell at its one k-point, and the crystal's own cell on a k-mesh. Having only one k-point shifts that level, usually downwards through the exact exchange, and counting the step from it cancels that error.", "A carrier is widely spread in the hybrid. In so small a cell its exchange with itself and the size correction then make its level too deep, so that isn't settled.", "As the Fermi level rises through the gap, the defect's charge goes from +1 to 0. (+1/0) isn't settled, and came out 0.35 eV above the valence-band top and 0.19 eV below the conduction-band bottom. No negative state was found to be stable in the gap (though the crossing (0/−1) lies only 0.01 eV inside the conduction band).", "Counting from the valence-band top, the study from r²SCAN's energies, in the same gap, has (+1/0) at 0.47 eV. That study's figures are by VASP, with Gd's 4f electrons in the core.", "At a charge of +1, it has 6 As at 3.15 Å, 6 Cu at 3.19 Å and 8 Sr at 4.25 to 4.28 Å, where Sr had 6 Cu at 3.26 Å, 6 As at 3.26 Å and 8 Sr at 4.25 to 4.28 Å. At a charge of 0, with one unpaired electron and 42% of the atoms' spin on one Gd, it has 6 As at 3.18 Å, 6 Cu at 3.19 Å and 8 Sr at 4.26 Å, where Sr had 6 Cu at 3.26 Å, 6 As at 3.26 Å and 8 Sr at 4.25 to 4.28 Å.", "At a charge of 0 a carrier has a wide orbital, which in so small a cell gains up to 0.12 eV too much by exchange with itself, so it may be bound that much less.", "The 4f electrons of Gd are held in the core, so any band edge, level or trapping that they would bring is left out. At a charge of −1 the extra electrons spread widely from each of the search's usual starting structures that settled in PBEsol, whose conduction band lies too low. So four distorted starting structures were relaxed again at a k-point where that band lies 0.17 eV higher. None gave a settled structure with those electrons localised in the gap. A DX centre isn't ruled out.", "The remaining notes are on the crystal's structure and ground state.", "In r²SCAN, a gap as narrow as this crystal's is often half the real one, or less."]}, "run_times": {"this_property": ["Our DFT code, r²SCAN single point (6 atoms, 81 k-points): 6 s on 4 vCPUs (AMD EPYC).", "Our DFT code, HSE06 single point with band energies, 2 runs (6 atoms, 196 k-points): 44 s (bands at 3 k-points) and 57 s (bands at 1 k-point) on 16 vCPUs (AMD EPYC).", "Our DFT code, r²SCAN single point with band energies (6 atoms, 196 k-points, bands at 4 k-points): 8 s on 4 vCPUs (AMD EPYC).", "Our DFT code, r²SCAN DFPT Γ-point phonons, permittivity and Born charges with their ground state (6 atoms, 405 k-points, further k-points of its own for the field's response): 66 s on 16 vCPUs (AMD EPYC).", "pydefect, finite-size charge corrections, 14 runs: 2 to 3 s each on 4 vCPUs, summing to 29 s.", "Our DFT code, HSE06 single point of the perfect supercell for the step to the valence-band top (48 atoms, 1 k-point): 44 s on 16 vCPUs (Intel Xeon).", "Our DFT code, HSE06 single point with band edges for the step to the valence-band top (6 atoms, 147 k-points): 26 s on 16 vCPUs (Intel Xeon).", "Its runs, timed or not, include those on the perfect crystal, and the semilocal search for the defect's structures."]}}